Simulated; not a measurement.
{"formula": "Sr2HfS4", "space_group": "Pbam", "property": "band gap", "method": {"name": "HSE06, without phonons or spin–orbit coupling, but for the values that name the coupling", "program": "dft", "known_error": "In our tests on 150 semiconductors to which it gave 1 to 4 eV, HSE06 missed the measured gap by 0.3 eV on average, and was up to about 1 eV too narrow in ionic ones."}, "notes": ["The change that spin–orbit coupling makes to the gap is from HSE06 made self-consistent with it."], "structure": {"cell": {"a": 7.314, "b": 11.854, "c": 3.977}, "sites": [["Sr", "4g", 0.089, 0.3194, 0], ["Hf", "2b", 0, 0, 0.5], ["S", "4g", 0.2208, 0.0505, 0], ["S", "4h", 0.1231, 0.8033, 0.5]], "relaxed_in": "r²SCAN+rVV10", "starting_structure": "a calculated one from the Alexandria database"}, "values": {"band_gap_eV": 2.39, "gap_type": "direct", "valence_top_at": "Γ", "conduction_bottom_at": "Γ", "least_direct_gap_eV": 2.39, "band_gap_with_spin_orbit_eV": 2.38, "least_direct_gap_with_spin_orbit_eV": 2.38}, "ground_state": {"method": "r²SCAN+rVV10", "program": "dft", "energy_above_hull_meV_per_atom": 30, "band_gap_eV": 1.8, "band_gap_with_spin_orbit_eV": 1.79, "magnetic_order": "none"}, "run_times": {"this_property": ["HSE06 single point with band energies (14 atoms, 30 k-points, bands at 3 k-points): 48 s on 16 vCPUs (Intel Xeon).", "HSE06 single point (14 atoms, 18 k-points): 12 s on 16 vCPUs (AMD EPYC).", "HSE06+SOC single point (14 atoms, 18 k-points): 66 s on 16 vCPUs (AMD EPYC).", "Together these used 34 vCPU-minutes."]}}